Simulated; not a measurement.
{"formula": "BaCa2(PO4)2", "space_group": "R-3", "property": "spin–orbit splittings at the band edges", "method": {"name": "r²SCAN with spin–orbit coupling", "program": "dft", "known_error": "In our tests on 11 semiconductors with no atom heavier than tellurium, r²SCAN's split-off energies were typically 5% under the measured ones (in Carrier and Wei, arXiv:cond-mat/0403409), while its gaps are usually too narrow, and its spin splittings have had only one test against measurement (Sakano et al., arXiv:1205.3005)."}, "notes": ["The bands, and so the gap, were made self-consistent with spin–orbit coupling, with no atom moved.", "The crystal has an inversion, which with time reversal keeps every level twofold, so no band's spins are split.", "Coordinates of k are in the reciprocal axes of the conventional cell.", "The remaining notes are on the crystal's structure and ground state.", "The gap in r²SCAN is typically 20 to 30% too narrow, by our tests."], "values": {"r²SCAN_gap_without_the_coupling_eV": 6.43, "r²SCAN_gap_with_the_coupling_eV": 6.42, "valence_top_at": "zone-boundary point k = (0, 0, 1.5)", "conduction_bottom_at": "near k = (0.23, −0.08, 1.12)", "valence_spin_splitting_meV": 0, "valence_spin_splitting_coefficient_α_eV_Å": 0, "conduction_spin_splitting_meV": 0, "conduction_spin_splitting_coefficient_α_eV_Å": 0}, "structure": {"cell": {"a": 5.35, "c": 19.74}, "sites": [["Ba", "3a", 0, 0, 0], ["Ca", "6c", 0, 0, 0.2046], ["P", "6c", 0, 0, 0.4114], ["O", "6c", 0, 0, 0.3336], ["O", "18f", 0.0281, 0.4472, 0.2284]], "relaxed_in": "r²SCAN", "starting_structure": "a calculated one from the Open Quantum Materials Database"}, "ground_state": {"method": "r²SCAN", "program": "dft", "energy_above_hull_meV_per_atom": 40, "magnetic_order": "none"}, "notes_on_the_results": {"notes": ["Without the coupling, neither edge is a threefold level that lies clear of the other bands, so no split-off energy is given."]}, "run_times": {"this_property": ["r²SCAN+SOC single point with band energies (13 atoms, 81 k-points, with a search for the band edges over many further k-points): 13 s on 16 vCPUs (AMD EPYC)."]}}